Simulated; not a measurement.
{"formula": "Ba2InNbO6", "space_group": "Fm-3m", "property": "point defect", "of": {"defect": "La on Ba's site"}, "method": {"name": "HSE06 supercell at one k-point, with the atoms held where r²SCAN left them after a search in PBEsol, and corrected for its size", "program": "VASP 6.6.1, with our DFT code for the band gap and the permittivities, and pydefect 0.10.1 for the correction", "known_error": "Twenty donors' levels were 0.13 eV from measured ones on average, but the eight deeper than 0.1 eV were 0.3 off and the worst 1.2."}, "notes": ["Charges from +1 to −1 were calculated, in a supercell of 60 atoms whose images lie 10.2 Å apart. There, at one mean-value k-point, away from Γ, VASP relaxed eleven defect structures with PBEsol, and then, with r²SCAN, the best at each charge that the defect held. A relaxation stops, often at its first step in the second functional, once it is predicted to gain under 4 meV more in the first or 8 meV in the second, and that gain is counted. One that runs out of steps may have up to 50 meV left. The size correction (after Kumagai and Oba) uses a static permittivity of 29.", "Only the nearest neighbours are listed, so longer bonds may be left out.", "In such a compound of Nb, HSE06's gap may be too wide as well as too narrow, and the levels' depths err with it.", "The remaining notes are on the crystal's structure and ground state.", "In a wide-gap oxide of Ti, V, Nb, Ta, Mo or W, the gap in r²SCAN is typically 0 to 15% below the measured edge of absorption, by our tests."], "caution": "Some of these results are doubtful; see the notes after them.", "structure": {"cell": {"a": 8.307}, "sites": [["Ba", "8c", 0.25, 0.25, 0.25], ["In", "4a", 0, 0, 0], ["Nb", "4b", 0.5, 0.5, 0.5], ["O", "24e", 0.2603, 0, 0]], "relaxed_in": "r²SCAN", "starting_structure": "a calculated one from the Materials Project"}, "values": {"host_band_gap_eV": 5.12, "stable_charges": [1, 0], "further_charges_may_be_stable": true, "transition_levels": [{"charges": "+1/0", "above_valence_band_eV": 4.35, "below_conduction_band_eV": 0.77}]}, "ground_state": {"method": "r²SCAN", "program": "our DFT code", "energy_above_hull_meV_per_atom": 0, "magnetic_order": "none"}, "notes_on_the_results": {"notes": ["VASP then ran HSE06 on three of the defect's structures and on the perfect cell, with the atoms held. Those are the states that were stable in r²SCAN or might become so, with any other spin that lay lowest in PBEsol but that neither of the two could hold, and the hybrid hasn't tested any other charge. The valence-band top is the perfect cell's highest level, moved by r²SCAN's step from its k-point to the true top, and the gap of 5.1 eV is HSE06's by our DFT code.", "As the Fermi level rises through the gap, the defect's charge goes from +1 to 0. (+1/0) lies 4.35 eV above the valence-band top and 0.77 eV below the conduction-band bottom. No negative state was found to be stable in the gap (but no starting structure put a second electron into the first one's distortion).", "Counting from the valence-band top, the study from r²SCAN's energies, in the same gap, has (+1/0) at 4.30 eV. That study's energy at a charge of 0 isn't plain r²SCAN's, whose self-interaction tends to spread a carrier. The trapped electron's energy is taken from its orbital, as calculated in the same structure without that carrier.", "At a charge of +1, it has 12 O at 2.59 to 3.10 Å, where Ba had 12 O at 2.94 Å. At a charge of 0, with one unpaired electron and 85% of the atoms' spin on one Nb, it has 10 O at 2.45 to 3.02 Å, where Ba had 12 O at 2.94 Å (of which 2 O are now 3.14 Å away).", "With self-interaction taken out, the study in r²SCAN traps an electron 0.83 eV from the conduction-band bottom, at a charge of 0. Methods can differ by half an eV or more on such a carrier, even on one structure.", "Where La has a partly filled d or f shell, its levels are less sure, since its structures and spins come from semilocal functionals, and a hybrid too can misplace such a shell. At a charge of −1 the extra electrons spread widely from each of the search's usual starting structures that settled in PBEsol, whose conduction band lies too low. A DX centre isn't ruled out."]}, "run_times": {"this_property": ["Our DFT code, r²SCAN single point (10 atoms, 4×4×4 k-mesh): 7 s on 4 vCPUs (AMD EPYC).", "Our DFT code, HSE06 single point (10 atoms, 4×4×4 k-mesh): 28 s on 16 vCPUs (AMD EPYC).", "Our DFT code, r²SCAN single point with band energies (10 atoms, 5×5×5 k-mesh, bands at 4 k-points): 13 s on 4 vCPUs (AMD EPYC).", "Our DFT code, r²SCAN DFPT Γ-point phonons, permittivity and Born charges with their ground state (10 atoms, 4×4×4 k-mesh, further k-points of its own for the field's response): 39 s on 4 vCPUs (AMD EPYC).", "pydefect, finite-size charge corrections, 19 runs: 2 to 3 s each on 4 vCPUs (AMD EPYC), summing to 40 s.", "Its runs, timed or not, include those on the perfect crystal, and the semilocal search for the defect's structures."]}}